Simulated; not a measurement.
{"formula": "La2GaAl2Si", "space_group": "P-6m2", "property": "optical response and colour of a metal", "method": {"name": "r²SCAN", "program": "dft", "known_error": "In our tests on 21 metals, its reflectance near 633 nm missed the measured one by 4 percentage points in the median, but by 19 to 28 in copper, TiN and AuAl₂, and in an earlier test by 38 in VN."}, "notes": ["The spectrum is that of independent particles, without local fields or spin–orbit coupling. The free electrons' damping isn't calculated, but taken as 0.1 eV. The transitions between bands are smeared by 0.1 eV, and their lifetimes, which would smooth peaks and dips, are left out.", "A reflectance is a flat surface's at normal incidence, and the colour is that of its mirror reflection in daylight. They and ε are means over polarisations. The film is free-standing and has that mean ε, and the sunlight is AM1.5G. The sphere is far smaller than the wavelength, and a value for a range is a mean over photon energy. The dip is the lowest clear local minimum from 390 to 750 nm, and its place is only rough.", "r²SCAN misplaces the f levels of La, so the transitions from or to them are unreliable.", "The lowest plasmon is taken as the first energy at which ε₁ rises through zero with an ε₂ under 2, or under 5 if that zero is sharp. The strongest peak of energy loss can lie far higher. Over 8 eV ε₁ often grazes zero, so the plasmon can be many eV wide, and another zero could have counted. Its energy hasn't been tested against measurement."], "structure": {"cell": {"a": 4.298, "c": 8.947}, "sites": [["La", "2g", 0, 0, 0.2517], ["Ga", "1c", "1/3", "2/3", 0], ["Al", "1e", "2/3", "1/3", 0], ["Al", "1f", "2/3", "1/3", 0.5], ["Si", "1d", "1/3", "2/3", 0.5]], "relaxed_in": "r²SCAN", "starting_structure": "a calculated one, made by putting other elements into a structure from the Materials Project or the Crystallography Open Database and relaxing it with the learned potential PET-OMat"}, "values": {"unscreened_plasma_energy_of_free_electrons_eV": 3.64, "least_unscreened_plasma_energy_over_polarisations_eV": 3.1, "polarisation_of_plasmon_and_onset": "across c", "lowest_plasmon_eV": 13.33, "interband_onset_eV": null, "reflectance_percent": {"450 nm": 47, "550 nm": 48, "633 nm": 50, "650 nm": 50}, "permittivity_at_633_nm": {"ε1": 3.0, "ε2": 18}, "dip_in_reflectance": {"wavelength_nm": 560, "reflectance_percent": 48}, "interband_ε2": {"0.5 eV": 3.0, "0.75 eV": 6.0, "1 eV": 18, "1.25 eV": 25, "1.5 eV": 26, "2 eV": 17, "3 eV": 14, "5 eV": 9.5}, "colour_CIELAB": {"L*": 76, "a*": -1, "b*": 1, "C*": 2}, "sunlight_absorbed_by_an_opaque_piece_percent": 49, "daylight_through_a_10_nm_film_percent": 25, "width_of_hyperbolic_range_eV": 0.0, "absorption_of_a_small_sphere_in_water_um2_per_um3": {"400 to 700 nm": 15, "700 to 1350 nm": 4.6}, "mean_interband_ε2_from_800_to_2500_nm": 16}, "ground_state": {"method": "r²SCAN", "program": "dft", "energy_above_hull_meV_per_atom": 0, "magnetic_order": "none"}, "notes_on_the_results": {"notes": ["The free electrons' plasma energy is 3.64 eV (3.9 across c and 3.1 along c). The plasmon is given for light polarised across c, where the crystal conducts best. That polarisation's ε₁ first rises through zero at 0.69 eV, but with an ε₂ of 9.9 that is too damped to count as a plasmon. The lowest zero that is sharp, or has little loss, is the plasmon at 13.33 eV.", "Up to 8 eV, the mean ε₂ of the transitions between bands has local peaks of 25 at 1.4 eV and 21 at 2.4 eV. For light polarised across c, the ε₂ of the transitions between bands is already over 1 at 0.3 eV, the lowest energy that is looked at, so no onset is given. A clear window, in which it stays under 1 just above the plasmon, is looked for only where the plasmon lies under 5 eV.", "At 633 nm, by axis, ε is 6.6 + 16i across c and −4.0 + 20i along c. Depending on the polarisation, it reflects 46% across c and 58% along c, a contrast of 12 points.", "Between 0.5 and 5 eV, a small sphere of it in water absorbs with its most prominent peak at 0.65 eV, where its cross-section for each volume is 7.4 μm² per μm³ and ε is 0.49 + 6.0i for the polarisation that absorbs most. By 5 eV that cross-section has risen further, to 56. The sphere's plasmon needs ε₁ near −3.5 and a small ε₂.", "From 2.50 eV to 4.05 eV, ε₁ is negative for one polarisation and positive for another, and that is the widest of several such stretches. But to count as hyperbolic it has to be larger in size than ε₂ in both, and no such range is 0.05 eV wide. Within that stretch it comes nearest at 3.12 eV, where ε is −2.5 + 14i across c and 4.2 + 11i along c."]}, "run_times": {"this_property": ["r²SCAN single point with independent-particle optics (6 atoms, 500 k-points, 65 empty bands, k·p interpolation between the k-points): 7.1 min on 4 vCPUs (AMD EPYC)."]}}